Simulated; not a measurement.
{"material": "amorphous Mg₂Sc₂O₅ on GaN", "family": "amorphous insulators on GaN and silicon carbide", "design": {"channel": "GaN", "host": "Sc", "guest": "Mg", "share": 0.5, "nitrogen": 0}, "what": "band alignment of amorphous Mg₂Sc₂O₅ on GaN(0001)", "method": "The line-up is the mean of 3 stacks in r²SCAN, and the insulator's edges are the median of 5 vibrating cells in dielectric-dependent PBE0. All were quenched with the learned potential PET-MAD. The channel's edges are HSE06's, with spin–orbit coupling. The code is our DFT code, but for the channel's lattice and spin–orbit shift and the permittivity, which are VASP's. The interfaces are abrupt, with no interlayer. A stack has a gap if r²SCAN gives it over 0.3 eV at its one k-point. The others are averaged in, and the barriers are unsound if they are the majority. VASP is version 6.6.1, in our patched build r9 for the channel, and its unpatched build for the permittivity. Stacks and cells of the glass are tested by their structures, with limits of our own, and those that fail are left out of the means. A stack fails if no chain of bonds leads through its insulator, if it holds a molecule of N₂, or if it partly crystallised. A cell of the glass fails for either of the last two reasons, and also counts as partly crystallised if neighbouring cations' bond-order vectors q₆ overlap by over 0.5 on average. One with a bond between two anions is also run in r²SCAN on 2×2×2 k-points, and fails unless it has a gap of at least 0.5 eV there. Any that fail several tests are counted under only one. The method's own check against measurements was made without these tests. The optical permittivity is from r²SCAN in VASP.", "check_against_measurements": {"summary": "Barriers for holes were compared with 18 photoemission values from three groups, mostly of simple oxides on GaN. A change of insulator within one group's values was 0.63 eV off, against 1.03 eV for predicting no change, but among the metal oxides alone it was hardly better than predicting no change. Barriers for electrons failed the same check (1.6 eV off, no better than no change), and oxynitrides, the interface's own dipole and the other properties are unchecked.", "properties": {"barrier for holes": {"bar": "missed, with an error in a change of 0.63 eV, where 0.5 was allowed and predicting no change gives 1.03", "least_change_taken_as_resolved": "0.65 eV"}}, "failed": {"barrier for electrons": "an error in a change of 1.63 eV, against a bar of 0.50 and 1.60 for predicting no change"}}, "known_limit": "Against 12 measured cases on GaN and SiC, ten of this method's conduction edges were within about 0.8 eV, as often high as low. MgO's was about 3 eV too low, and that of an oxide of Al and Ti 1.5 eV too high. So a change in the barrier for electrons between insulators was no better than predicting none.", "caveats": ["By our own rule, a cell is partly crystallised if its cations' strongest Bragg peak is over half a perfect crystal's. Glassy ones have 0.15 to 0.4 of it, and some lie between.", "The hybrid's gaps of these glasses can miss those of real films by about 2 eV either way. Silica's is 9.9 eV against a measured 8.9 (Afanas'ev and Stesmans, 2000), and MgO's barriers on GaN are 2.3 eV for holes and 0.1 for electrons, against a measured 1.2 and 2.8 (Supardan and colleagues, 2019)."], "percent_of_stacks_with_a_gap": null, "channel_gap_ev": 3.154, "values": {"electron_barrier_ev": null, "hole_barrier_ev": null, "insulator_gap_ev": 5.809, "density_g_cm3": 3.297, "optical_permittivity": 3.54}, "standard_errors_of_sampling": {"electron_barrier_ev": null, "hole_barrier_ev": null, "insulator_gap_ev": 0.117, "density_g_cm3": 0.031, "optical_permittivity": 0.025}, "tests_of_the_structures": {"stacks": {"calculated": 10, "passed": 3, "partly_crystallised": 7}, "cells_of_the_glass": {"calculated": 6, "passed": 5, "partly_crystallised": 1}}, "definitions": "The barrier for holes is the channel's valence edge less the insulator's, and that for electrons is the insulator's conduction edge less the channel's. By our own rule, the glass's valence edge passes over one filled level for every 20 anions, which in oxides usually puts it 0.2 to 0.7 eV under the highest, and with nitrogen can put it further. Its conduction edge passes over up to as many empty levels that are spread over fewer than ten atoms.", "notes_on_the_results": {"why_null": "Values of percent_of_stacks_with_a_gap, electron_barrier_ev and hole_barrier_ev that aren't known to be sound are left out."}, "run_times": ["r²SCAN and HSE06 on the channel's crystal in our DFT code (4 atoms): 11 s on 16 vCPUs (Intel Xeon).", "melt, quench and vibrations of the glass with PET-MAD, 6 runs (117 atoms): 1,901 to 2,045 s each on 4 vCPUs (AMD EPYC).", "r²SCAN relaxation of the glass in our DFT code, 6 runs (117 atoms): 92 to 457 s each on 16 vCPUs (AMD EPYC, Intel Xeon).", "levels of the glass in our DFT code, once with HSE06 and twice with dielectric-dependent PBE0, 6 runs (117 atoms): 309 to 605 s each on 16 vCPUs (AMD EPYC, Intel Xeon).", "melt and quench of the insulator on the channel with PET-MAD, 10 runs (303 atoms): 755 to 2,716 s each on 16 vCPUs (AMD EPYC, Intel Xeon).", "r²SCAN relaxation of the stack in our DFT code, 10 runs (393 atoms): 324 to 659 s each on 16 vCPUs (AMD EPYC, Intel Xeon)."]}